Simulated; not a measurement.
{"formula": "SrMg2Ga4Al", "space_group": "R-3m", "property": "orbital make-up of the electronic states", "method": {"name": "r²SCAN, with Löwdin's projections of the states", "program": "our DFT code", "known_error": "In our tests on 61 crystals, our DFT code and VASP agreed within 0.05 eV on a centre and 1 point on a share nine times in ten, but another choice of orbitals often changes a share by 10 to 60% of itself, and typically moves a centre by 0.1 eV, or by 0.3 for an early metal's d and 0.7 for a metal's p."}, "notes": ["Our DFT code projects the states on free atoms' orbitals, made orthogonal by Löwdin's method, and our own script averages over energy, so counts and shares are approximate.", "A shell's centre is the mean energy of the middle 80% of its filled states, over all its element's atoms, and its marks are the means around their 10% and 90% points. Its count includes its share of the bonds, so a formally empty shell has one too.", "Energies are from the Fermi level, and states are counted down to −17 eV. A shell may have gaps between its marks, so its centre is a mean and needn't be a level. Weight in a distant band can pull a mark far out, and the centre too.", "Densities of states are of both spins, and are converged to about 5%, except beside narrow peaks and in dips. Those at the Fermi level are averaged over about 0.1 eV, so beside a steep edge they take in its tail.", "The rest of the states lies in shells that aren't named, such as most elements' outer s, or in no orbital, as between the atoms. Most metals' empty p shells aren't projected on, so their neighbours' counts and shares take in part of that weight.", "The empty d shell of Sr is projected on for the shares, and not for the counts.", "The d shell of Sr is wide enough to take in part of the neighbours' states, so its weight at the Fermi level can be too high."], "values": {"filled_shells": {"Ga 4s": {"electrons_per_atom": 1.4, "centre_eV": -5.8, "lower_mark_eV": -9.1, "upper_mark_eV": -1.6}, "Ga 4p": {"electrons_per_atom": 2.5, "centre_eV": -2.87, "lower_mark_eV": -7.3, "upper_mark_eV": -0.7}, "Al 3p": {"electrons_per_atom": 2.1, "centre_eV": -4.95, "lower_mark_eV": -8.6, "upper_mark_eV": -1.2}}, "states_at_the_fermi_level_per_eV_per_atom": 0.41, "mean_states_per_eV_per_atom_in_ranges_from_the_fermi_level": {"−1.5 to 0 eV": 0.35, "−0.3 to 0 eV": 0.33, "0 to 0.3 eV": 0.4, "0 to 1.5 eV": 0.4}, "shares_at_the_fermi_level_percent": {"Ga 4p": 46, "Sr 4d": 17, "Ga 4s": 14, "Al 3p": 8, "the rest": 15}, "states_at_the_fermi_level_per_eV_per_atom_of_its_element": {"Sr 4d": 0.54, "Ga 4s": 0.12, "Ga 4p": 0.37, "Al 3p": 0.27}}, "structure": {"cell": {"a": 4.663, "c": 27.317}, "sites": [["Sr", "3a", 0, 0, 0], ["Mg", "6c", 0, 0, 0.2339], ["Ga", "6c", 0, 0, 0.1281], ["Ga", "6c", 0, 0, 0.4043], ["Al", "3b", 0, 0, 0.5]], "relaxed_in": "r²SCAN", "starting_structure": "a calculated one from the Alexandria database"}, "ground_state": {"method": "r²SCAN", "program": "our DFT code", "energy_above_hull_meV_per_atom": 145, "magnetic_order": "none"}, "notes_on_the_results": {"notes": ["Within 1.5 eV of the Fermi level the density of states, per eV and atom and averaged over about 0.1 eV, is highest (0.60) at the lower end of that range. Within 1.5 eV of the Fermi level it is lowest (0.24) at +0.40 eV."]}, "run_times": {"this_property": ["Our DFT code, r²SCAN single point with density of states, 2 runs (8 atoms, 9×9×9 k-mesh, 17×17×17 k-mesh for the density of states): 18 to 19 s each on 16 vCPUs (AMD EPYC).", "Of these, the runs added for the analysis of the shells (methods run: r²SCAN) used 5.1 vCPU-minutes.", "Of these, the runs added for the analysis of the Fermi level (methods run: r²SCAN) used 4.8 vCPU-minutes.", "A calculation may also rest on runs that weren't added for it."]}}